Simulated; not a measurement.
{"formula": "TmAl", "space_group": "Pbcm", "property": "electron–phonon coupling and superconductivity", "method": {"name": "Harmonic phonons and their coupling to the electrons by linear response in r²SCAN, without spin–orbit coupling, and then the isotropic Eliashberg equations, with an assumed μ* of 0.13, the conventional value (arXiv:cond-mat/9604124), which we take at the phonons' root mean square energy", "program": "our DFT code", "known_error": "In our tests on 39 superconductors it gave 0.3 to 5.5 times the measured transition temperature, and typically 1.3 times, on 20 its λ was typically 1.5 times the value inferred from experiment, and a few metals that hardly superconduct, or don't, got transitions of up to 12 K, but no crystal in those tests has 4f moments."}, "notes": ["The mesh of phonons stands for a supercell 11 Å wide. The electrons' smearing of 0.4 eV, with which the phonons were calculated, can hide a weak charge-density wave. For the sums over the Fermi surface, the phonons and their coupling were interpolated onto a much denser mesh.", "The 4f moments of Tm, which would break the pairs and could remove any transition, are left out.", "A transition temperature of zero means that none was found down to 0.1 K.", "Our own script gets the gap at 0 K, which is Δ and not 2Δ, from the isotropic transition by Mitrović's fit, the coherence length from that gap, and the penetration depth from λ and the plasma energy, as means over directions for a crystal without defects.", "The remaining notes are on the crystal's structure and ground state.", "Tm is calculated as trivalent, with its 4f electrons held in the core, so their moment and levels are left out. Its PAW file is pslibrary's, regenerated with an added f projector that was set by agreement with VASP."], "caution": "Some of these results are doubtful; see the notes after them.", "values": {"electron_phonon_coupling_lambda": 0.38, "lambda_by_the_element_that_moves": {"Tm": 0.27, "Al": 0.12}, "three_lowest_branches_share_of_lambda_percent": 11, "most_strongly_coupled_share_of_the_zone_that_gives_half_of_lambda_percent": 38, "superconducting_temperature_without_4f_moments_K": 0.18, "superconducting_temperature_at_other_mu_star_without_4f_moments_K": {"0.10": 0.45, "0.16": 0}, "superconducting_temperature_anisotropic_without_4f_moments_K": 0.21, "superconducting_temperature_by_mcmillans_formula_without_4f_moments_K": 0.21, "superconducting_temperature_by_allen_and_dynes_formula_without_4f_moments_K": 0.21, "superconducting_gap_without_4f_moments_meV": 0.027, "london_penetration_depth_without_4f_moments_nm": 93, "coherence_length_without_4f_moments_nm": 1600, "sommerfeld_coefficient_with_phonon_enhancement_mJ_per_K2_per_mol_of_formula_units": 4.1, "states_of_both_spins_at_fermi_level_per_eV_per_atom": 0.63, "plasma_energy_eV": 2.5, "root_mean_square_fermi_speed_1e6_m_per_s": 0.29, "coupling_weighted_logarithmic_mean_phonon_energy_meV": 14, "coupling_weighted_root_mean_square_phonon_energy_meV": 18, "lambda_times_mean_square_phonon_energy_meV2": 130, "phonon_energy_below_which_half_of_lambda_lies_meV": 12, "highest_phonon_energy_meV": 44}, "structure": {"cell": {"a": 5.755, "b": 11.231, "c": 5.533}, "sites": [["Tm", "4d", 0.1011, 0.168, 0.25], ["Tm", "4d", 0.339, 0.4836, 0.25], ["Al", "4c", 0.5678, 0.25, 0], ["Al", "4d", 0.1596, 0.9025, 0.25]], "relaxed_in": "r²SCAN", "starting_structure": "a calculated one from the Materials Project"}, "ground_state": {"method": "r²SCAN", "program": "our DFT code", "energy_above_hull_meV_per_atom": 0, "magnetic_order_without_4f_moments": "none"}, "notes_on_the_results": {"notes": ["The anisotropic transition temperature is from equations that let the gap vary over the Fermi surface, and follow the density of states away from the Fermi level. At a quarter of that temperature, the middle 90% of the states at the Fermi level have gaps of 0.023 to 0.037 meV, a spread of 47% of their mean. With a transition under 1 K, that spread is unsure, and isn't among the values.", "With an eighth of the points on the mesh for the Fermi surface, λ comes out within 1%, and the transition within 0.1 K. The density of states on the mesh for the Fermi surface is 6% above the converged one, so λ is probably about as much too high. The figure that is given for the states at the Fermi level is the converged one, and not the mesh's. There were 2 runs, in which the phonons' mesh, the k-points and the Fermi surface's mesh stood for supercells of the following widths. At 11, 34 and 90 Å, the Fermi surface wasn't well resolved, and λ was 0.38. The run at 11, 34 and 135 Å gave this result. The phonons' own mesh wasn't refined. At q = (0, 0.5, 0), q = (0, 0.5, 0.5), q = (0.5, 0, 0), q = (0.5, 0, 0.5), q = (0.5, 0.5, 0) and q = (0.5, 0.5, 0.5) in the reciprocal axes of the cell that is given, where a distortion would double the primitive cell, the phonons are merely interpolated, so an instability there could be missed.", "The remaining notes are on the crystal's structure and ground state.", "Learned potentials relaxed some other structures of this formula and put them higher, and DFT didn't calculate them, so one may still be lower."]}, "run_times": {"this_property": ["Our DFT code, r²SCAN single point (16 atoms, 24 k-points): 10 s on 4 vCPUs (AMD EPYC).", "Our DFT code, r²SCAN single point (16 atoms, 252 k-points): 11 s on 16 vCPUs (AMD EPYC).", "Our DFT code, r²SCAN relaxation (16 atoms, 120 k-points, 3 steps): 7 s on 16 vCPUs (AMD EPYC).", "Our DFT code, r²SCAN DFPT electron–phonon coupling with its ground state, Boltzmann resistivity and Eliashberg equations, 2 runs (16 atoms, 108 k-points, 4-point q-mesh): 2.6 h (6,912-point fine k- and q-mesh) and 3.1 h (2,048-point fine k- and q-mesh) on 60 vCPUs (Intel Xeon).", "Together these used 342 vCPU-hours."]}}